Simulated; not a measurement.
{"formula": "Rh4Ga3Sn", "space_group": "I4/mmm", "property": "orbital make-up of the electronic states", "method": {"name": "r²SCAN, with Löwdin's projections of the states", "program": "our DFT code", "known_error": "In our tests on 61 crystals, our DFT code and VASP agreed within 0.05 eV on a centre and 1 point on a share nine times in ten, but another choice of orbitals often changes a share by 10 to 60% of itself, and typically moves a centre by 0.1 eV, or by 0.3 for an early metal's d and 0.7 for a metal's p."}, "notes": ["Our DFT code projects the states on free atoms' orbitals, made orthogonal by Löwdin's method, and our own script averages over energy, so counts and shares are approximate.", "A shell's centre is the mean energy of the middle 80% of its filled states, over all its element's atoms, and its marks are the means around their 10% and 90% points. Its count includes its share of the bonds, so a formally empty shell has one too.", "Energies are from the Fermi level, and states are counted down to −12 eV, or −17 for Ga 4s, Ga 4p, Sn 5s and Sn 5p. A shell may have gaps between its marks, so its centre is a mean and needn't be a level. Weight in a distant band can pull a mark far out, and the centre too.", "Densities of states are of both spins, and are converged to about 5%, except beside narrow peaks and in dips. Those at the Fermi level are averaged over about 0.1 eV, so beside a steep edge they take in its tail.", "The rest of the states lies in shells that aren't named, such as most elements' outer s, or in no orbital, as between the atoms. Most metals' empty p shells aren't projected on, so their neighbours' counts and shares take in part of that weight.", "These states are calculated without spin–orbit coupling, which would split Sn 5p."], "values": {"filled_shells": {"Rh 4d": {"electrons_per_atom": 8.4, "centre_eV": -2.95, "lower_mark_eV": -5.4, "upper_mark_eV": -1.3}, "Ga 4s": {"electrons_per_atom": 1.0, "centre_eV": -7.92, "lower_mark_eV": -10.2, "upper_mark_eV": -3.8}, "Ga 4p": {"electrons_per_atom": 2.0, "centre_eV": -4.69, "lower_mark_eV": -8.9, "upper_mark_eV": -1.6}, "Sn 5s": {"electrons_per_atom": 1.1, "centre_eV": -9.09, "lower_mark_eV": -11.2, "upper_mark_eV": -4.3}, "Sn 5p": {"electrons_per_atom": 2.4, "centre_eV": -4.95, "lower_mark_eV": -8.5, "upper_mark_eV": -1.6}}, "states_at_the_fermi_level_per_eV_per_atom": 0.31, "mean_states_per_eV_per_atom_in_ranges_from_the_fermi_level": {"−1.5 to 0 eV": 0.42, "−0.3 to 0 eV": 0.31, "0 to 0.3 eV": 0.35, "0 to 1.5 eV": 0.42}, "shares_at_the_fermi_level_percent": {"Rh 4d": 58, "Ga 4p": 15, "Ga 4s": 10, "Sn 5p": 7, "Sn 5s": 4, "the rest": 6}, "states_at_the_fermi_level_per_eV_per_atom_of_its_element": {"Rh 4d": 0.37, "Ga 4s": 0.086, "Ga 4p": 0.13, "Sn 5s": 0.095, "Sn 5p": 0.16}}, "structure": {"cell": {"a": 4.176, "c": 13.224}, "sites": [["Rh", "8g", 0, 0.5, 0.1318], ["Ga", "2a", 0, 0, 0], ["Ga", "4e", 0, 0, 0.2481], ["Sn", "2b", 0, 0, 0.5]], "relaxed_in": "r²SCAN", "starting_structure": "a calculated one from the Alexandria database"}, "ground_state": {"method": "r²SCAN", "program": "our DFT code", "energy_above_hull_meV_per_atom": 71, "magnetic_order": "none"}, "notes_on_the_results": {"notes": ["Within 1.5 eV of the Fermi level the density of states, per eV and atom and averaged over about 0.1 eV, is highest (1.06) at the lower end of that range. Within 1.5 eV of the Fermi level it is lowest (0.30) at the upper end of that range."]}, "run_times": {"this_property": ["Our DFT code, r²SCAN single point with density of states (8 atoms, 9×9×9 k-mesh, 17×17×17 k-mesh for the density of states): 17 s on 16 vCPUs (AMD EPYC)."]}}